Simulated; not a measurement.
{"formula": "Nb3MoMn8", "space_group": "P1", "property": "relaxed structure and formation energy", "method": {"name": "r²SCAN", "program": "dft", "known_error": "On magnetic metals in our tests, it missed measured formation enthalpies by 0.08 eV per atom and volumes by 2% on average. Its competing phases and elements may have used any of our builds. Put on one zero, their energies agreed within 0.13 meV per atom in nine of ten, but about one magnetic run in fifty ended in another state."}, "notes": ["A learned potential took the relaxation's first steps, and DFT finished it. No distortion of lower symmetry was looked for, except any that an order of spins or orbitals brings, so the crystal may be unstable against one.", "In our tests the cohesive energies of 22 transition metals missed by 0.4 eV per atom on average, and a compound carries its elements' errors in proportion.", "The states at the Fermi level are averaged over about 0.1 eV.", "A label such as Nb1 counts that element's sites, in the structure's order.", "The formation energy is relative to bcc Nb, bcc Mo and antiferromagnetic δ-Mn (lower in r²SCAN than its usual form).", "A non-collinear magnetic order, of which none was calculated, may be lower.", "r²SCAN can give a metal moments that are too large, or that the real one lacks, and can choose the wrong order."], "values": {"formation_energy_eV_per_atom": -0.003, "energy_above_hull_meV_per_atom": 47, "cohesive_energy_eV_per_atom": 4.23, "band_gap_eV": 0.0, "states_at_fermi_level_per_eV_per_atom": 0.77, "unenhanced_sommerfeld_coefficient_mJ_per_K2_per_mol_of_atoms": 1.82, "density_g_per_cm3": 7.84, "volume_Å3_per_atom": 14.36, "magnetic_order": "antiferromagnetic", "kind_of_order_is_decided_in_this_method": true, "net_moment_μB_per_formula_unit": 0.0, "dimensions_of_bonding": 3, "is_polar": true, "nearest_neighbours_Å": {"Mn–Mn": 2.34, "Nb–Mn": 2.8, "Mo–Mn": 2.86}, "neighbours": {"Nb1": "12 Mn at 2.84 to 2.96 Å and 4 Nb at 3.02 to 3.14 Å", "Nb2": "12 Mn at 2.85 to 2.97 Å, 3 Mo (1 at 2.96, 1 at 2.99 and 1 at 3.21 Å) and 1 Nb at 3.02 Å", "Nb3": "12 Mn at 2.80 to 3.04 Å, 1 Mo at 2.88 Å and 3 Nb (1 at 3.04, 1 at 3.06 and 1 at 3.14 Å)", "Mo": "12 Mn at 2.86 to 3.01 Å and 4 Nb at 2.88 to 3.21 Å", "Mn1, Mn6 and Mn7": "6 Mn at 2.34 to 2.62 Å, 5 Nb at 2.86 to 3.00 Å and 1 Mo at 2.86 to 2.94 Å [icosahedron]", "Mn2, Mn3 and Mn8": "6 Mn at 2.36 to 2.60 Å, 4 Nb at 2.80 to 2.98 Å and 2 Mo at 2.87 to 2.91 Å [icosahedron]", "Mn4": "6 Mn at 2.44 to 2.60 Å and 6 Nb at 2.84 to 3.04 Å [icosahedron]", "Mn5": "6 Mn (4 at 2.46, 1 at 2.52 and 1 at 2.55 Å), 3 Nb (1 at 2.85, 1 at 2.90 and 1 at 2.97 Å) and 3 Mo (1 at 2.86, 1 at 2.92 and 1 at 3.01 Å) [icosahedron]"}, "lowest_mixture_of_other_formulas": [{"formula": "NbMn2", "space_group": "P6_3/mmc", "share_of_atoms": 0.55, "formation_energy_eV_per_atom": -0.055, "structure_is_from": "the Materials Project"}, {"formula": "Mn", "share_of_atoms": 0.3}, {"formula": "Nb4Mo5", "space_group": "P-3m1", "share_of_atoms": 0.15, "formation_energy_eV_per_atom": -0.133, "structure_is_by_analogy": true}], "energy_above_that_mixture_meV_per_atom": 47}, "structure": {"cell": {"a": 4.949, "b": 4.974, "c": 8.045, "alpha": 90.74, "beta": 90.03, "gamma": 119.49}, "sites": [["Nb", "1a", 0, 0, 0], ["Nb", "1a", 0.0174, 0.0271, 0.3755], ["Nb", "1a", 0.6597, 0.3172, 0.8614], ["Mo", "1a", 0.6691, 0.3275, 0.5036], ["Mn", "1a", 0.0053, 0.5055, 0.1872], ["Mn", "1a", 0.1731, 0.8346, 0.68], ["Mn", "1a", 0.1818, 0.3468, 0.6904], ["Mn", "1a", 0.3476, 0.6736, 0.945], ["Mn", "1a", 0.3542, 0.679, 0.431], ["Mn", "1a", 0.515, 0.0159, 0.1882], ["Mn", "1a", 0.5267, 0.4953, 0.1897], ["Mn", "1a", 0.7017, 0.8469, 0.6845]], "relaxed_in": "r²SCAN", "before_relaxation": {"source": "a calculated one from the Alexandria database", "space_group": "P3m1", "cell": {"a": 4.79, "c": 7.865}, "sites": [["Nb", "1a", 0, 0, 0], ["Nb", "1a", 0, 0, 0.3774], ["Nb", "1b", "1/3", "2/3", 0.5048], ["Mo", "1b", "1/3", "2/3", 0.8761], ["Mn", "1c", "2/3", "1/3", 0.4432], ["Mn", "1c", "2/3", "1/3", 0.9421], ["Mn", "3d", 0.4948, 0.5052, 0.1889], ["Mn", "3d", 0.8381, 0.1619, 0.6929]]}}, "notes_on_the_results": {"notes": ["The hull is built from a list of measured and predicted phases of these elements, in the same method. Most of those were relaxed by a learned potential and then loosely by DFT, which in a few left the potential's cell as it was. Where a further search of such a phase's structure and magnetic order ended lower and lowers the hull, that result counts.", "The crystal's relaxation began in space group P3m1 with 12 atoms in the primitive cell, and didn't keep that symmetry.", "Another structure of this formula, one from Alexandria in space group P3m1, lies 46 meV per atom above the crystal."]}, "run_times": {"relaxation_and_ground_state": ["The learned potential PET-OMat, first guess at the structure, which DFT may not use (12 atoms): 11 s on 4 vCPUs (AMD EPYC).", "r²SCAN single point, 2 runs (12 atoms, spin-polarised): 1.7 min (288 k-points, light settings) and 4.8 min (75 k-points) on 4 vCPUs (AMD EPYC).", "r²SCAN single point, 2 runs (12 atoms, spin-polarised, light settings): 2.1 min (320 k-points) and 3.7 min (8×8×8 k-mesh) on 16 vCPUs (AMD EPYC).", "r²SCAN relaxation, 10 runs (spin-polarised): from 29 s (12 atoms, 288 k-points, 7 steps) to 2.1 min (12 atoms, 288 k-points, 8 steps) on 16 vCPUs (AMD EPYC), summing to 14 min.", "r²SCAN single point, 21 runs (12 atoms, light settings): from 17 s (320 k-points) to 80 s (320 k-points, spin-polarised) on 4 vCPUs (AMD EPYC), summing to 14 min.", "r²SCAN single point, 57 runs (spin-polarised): from 13 s (12 atoms, 384 k-points, light settings) to 1.9 min (24 atoms, 256 k-points, light settings) on 16 vCPUs (AMD EPYC), summing to 42 min.", "r²SCAN single point, with its SCF unconverged (12 atoms, 320 k-points, spin-polarised, light settings): 7.1 min on 4 vCPUs (AMD EPYC).", "r²SCAN single point with band energies, 2 runs (24 atoms, 300 k-points, spin-polarised): 3.7 min (bands at 179 k-points) and 4.0 min (bands at 178 k-points) on 16 vCPUs (AMD EPYC).", "Together these used 20 vCPU-hours."]}}